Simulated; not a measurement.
{"formula": "FeB", "space_group": "Pnma", "property": "relaxed structure and ground state", "method": {"name": "revPBE", "program": "dft", "in_general": "The crystal is relaxed with density functional theory in a plane-wave PAW code, using revPBE, a GGA functional, with spin. DFT starts from a learned potential's guess (PET-MAD or PET-OMat) where that lies near the starting structure, and from the starting structure too where the guess goes far. A few collinear magnetic orders are tried wherever a moment survives, and the relaxation keeps the starting symmetry unless such an order lowers it. All this is at 0 K, for perfectly ordered crystals, without zero-point energy, spin–orbit coupling, a Hubbard U or long-range dispersion forces."}, "structure": {"cell": {"a": 5.446, "b": 2.955, "c": 4.011}, "sites": [["Fe", "4c", 0.1779, 0.25, 0.1203], ["B", "4c", 0.0346, 0.25, 0.6189]], "relaxed_in": "revPBE", "starting_structure": "a measured one from the Crystallography Open Database", "before_relaxation": {"space_group": "Pnma", "cell": {"a": 5.502, "b": 2.948, "c": 4.06}, "sites": [["Fe", "4c", 0.1771, 0.25, 0.1199], ["B", "4c", 0.0363, 0.25, 0.6141]]}}, "values": {"volume_Å3_per_atom": 8.07, "density_g_per_cm3": 6.86, "formation_energy_eV_per_atom": -0.35, "band_gap_eV": 0.0, "magnetic_order": "ferromagnetic", "net_spin_moment_μB_per_formula_unit": 1.2, "largest_atomic_spin_moment_μB": 1.24}, "measured": ["Measured at 300 K: a = 5.502 Å, b = 2.948 Å and c = 4.060 Å (Bocarsly et al., Chemistry of Materials, 2019; COD 4003012). The relaxed volume is 2.0% smaller. In the measured cell, the relaxed fractional coordinates put every atom within 0.03 Å of its measured place."], "notes_on_the_results": {"notes": ["Relaxed FeB: space group Pnma, 8 atoms in the primitive cell, 8.07 Å³ per atom, 6.86 g/cm³", "Neighbours: Fe has 7 B (5 at 2.15, 1 at 2.16 and 1 at 2.17 Å) and 10 Fe at 2.61 to 2.96 Å. B has 2 B at 1.80 Å (110° apart) and 7 Fe (5 at 2.15, 1 at 2.16 and 1 at 2.17 Å).", "Formation energy: −0.350 eV per atom, from ferromagnetic bcc Fe (space group Im-3m) and α-rhombohedral B (space group R-3m).", "Magnetism: ferromagnetic, with a net moment of 1.20 μB per formula unit (μ₀M = 0.868 T). The moments within atomic spheres, whose radii are about 0.4 of each atom's shortest bond and so grow with it, are Fe 1.24, B −0.05 μB.", "This is the lowest state found from 21 collinear starts. On the structure relaxed from parallel spins, rougher runs with fewer k-points give the states these energies in meV per Fe, by the share of Fe–Fe pairs that are opposed: parallel, 0; 1/3 at 2.62 Å and half at 2.92 Å, +28; half at 2.62 Å and none at 2.92 Å, +36; 5/12 at 2.62 Å and 1/4 at 2.92 Å, +40; all at 2.62 Å and none at 2.92 Å, +59. With each relaxed and with the full k-points, the best other state lies 14.6 meV per Fe higher. The list leaves out further states, from +53 up.", "Band gap (revPBE): none, so it is a metal. The density of states at the Fermi level, averaged over about 0.1 eV, is 0.84 per eV per atom. Its spin polarisation is 70%, in favour of the minority spin."]}, "run_times": {"this_calculation": ["revPBE single point, 19 runs: from 3 s (8 atoms, 490 k-points, light settings) to 22 s (8 atoms, 1,296 k-points, spin-polarised) on 4 vCPUs, summing to 3.5 min.", "revPBE single point, 12 runs (spin-polarised): from 5 s (16 atoms, 288 k-points, light settings) to 24 s (16 atoms, 648 k-points) on 16 vCPUs, summing to 2.0 min.", "revPBE relaxation, 5 runs (spin-polarised): from 16 s (8 atoms, 630 k-points, 7 steps) to 2.8 min (16 atoms, 280 k-points, 14 steps) on 16 vCPUs (AMD EPYC), summing to 7.8 min.", "revPBE relaxation (8 atoms, 560 k-points, 10 steps): 44 s on 4 vCPUs (Intel Xeon).", "revPBE single point with band energies (8 atoms, 1,296 k-points, bands at 507 k-points, spin-polarised): 11 s on 16 vCPUs (AMD EPYC).", "Together these used 2.9 vCPU-hours."]}}